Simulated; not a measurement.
{"formula": "Mg2FeH6", "space_group": "Fm-3m", "property": "electric field gradients and quadrupole couplings", "method": {"name": "r²SCAN", "program": "dft", "known_error": "In our tests on 74 crystals, 83 quadrupole couplings of various elements lay typically 10% from the measured ones, and within 25% four times in five, though small ones can be far off."}, "notes": ["The gradients are for atoms at rest. Vzz is the tensor's principal value of largest size. A coupling is the size of eQVzz/h, for the isotope's tabulated quadrupole moment Q (Stone, IAEA, INDC(NDS)-0833, 2021).", "Our tests had no ²H.", "The remaining notes are on the crystal's structure and ground state.", "The gap in r²SCAN is typically 20 to 30% too narrow, by our tests."], "values": {"sites": {"Mg": {"Vzz_1e21_V_per_m2": 0.0}, "Fe": {"Vzz_1e21_V_per_m2": 0.0}, "H": {"Vzz_1e21_V_per_m2": 0.97, "asymmetry": 0.0, "Vzz_axis": "along ⟨100⟩ (towards a neighbouring Fe)", "isotope": "2H", "quadrupole_coupling_size_MHz": 0.067, "highest_NQR_line_MHz": 0.051}}}, "structure": {"cell": {"a": 6.359}, "sites": [["Mg", "8c", 0.25, 0.25, 0.25], ["Fe", "4a", 0, 0, 0], ["H", "24e", 0.243, 0, 0]], "relaxed_in": "r²SCAN", "starting_structure": "a measured one, of the deuterated compound, from the Crystallography Open Database"}, "ground_state": {"method": "r²SCAN", "program": "dft", "energy_above_hull_meV_per_atom": 0, "magnetic_order": "none"}, "notes_on_the_results": {"notes": ["Among the atoms of H, Vzz lies along 3 different directions."]}, "run_times": {"this_property": ["r²SCAN single point with electric field gradients (9 atoms, 9×9×9 k-mesh): 4 s on 4 vCPUs (AMD EPYC)."]}}